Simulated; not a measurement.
{"formula": "VNi5Rh2", "space_group": "Pbam", "property": "magnetocrystalline anisotropy and orbital moments", "method": {"name": "r²SCAN with spin–orbit coupling, in the projected form, by second variation, summed by tetrahedra, without the spins' canting", "program": "dft", "known_error": "On 20 ferromagnetic metals in our tests, given their measured structures and orders, it had the measured easy direction for 16 and the anisotropy constant within a factor of two for 10, but another order can reverse its sign. r²SCAN has no unique form for spins that can tilt. On 60 random magnets with small cells, in the DFT code but with smearing, older PAW data and coarser k-meshes, the spin–orbit part in its multicollinear form, which we trust less, differed from the projected form's by a median of 21%, and had the other sign for 6."}, "notes": ["The anisotropy is for 0 K, and includes the dipolar energy. We haven't tested the orbital moments against measurements.", "The remaining notes are on the crystal's structure and ground state.", "r²SCAN can give a metal moments that are too large, or that the real one lacks, and can choose the wrong order."], "caution": "Some of these results are doubtful; see the notes after them.", "structure": {"cell": {"a": 5.13, "b": 10.282, "c": 3.542}, "sites": [["V", "2a", 0, 0, 0], ["Ni", "2c", 0, 0.5, 0], ["Ni", "4g", 0.0161, 0.247, 0], ["Ni", "4h", 0.2355, 0.6282, 0.5], ["Rh", "4h", 0.2372, 0.878, 0.5]], "relaxed_in": "r²SCAN", "starting_structure": "a calculated one from the Alexandria database"}, "values": {"anisotropy_constant_MJ_per_m3": 0.069, "anisotropy_energy_meV_per_magnetic_atom": 0.0051, "easy_axis": "c", "hard_axis": "b", "direction_is_clear_of_the_k_point_error": false, "spin_magnetisation_T": 0.4, "orbital_moments_μB": {"spins along c": {"V": -0.004, "Ni1": 0.038, "Ni2": 0.057, "Ni3": 0.034, "Rh": 0.03}, "spins along a": {"V": -0.005, "Ni1": 0.04, "Ni2": 0.052, "Ni3": 0.037, "Rh": 0.026}}}, "ground_state": {"method": "r²SCAN", "program": "dft", "energy_above_hull_meV_per_atom": 42, "magnetic_order": "ferrimagnetic"}, "notes_on_the_results": {"notes": ["In the calculated order, spins are opposed in all of the Rh–V pairs at 2.49 Å and in none of the Ni2–Ni3 pairs at 2.50 Å. An element's sites are numbered as they come in the structure. The real crystal's pattern can be another.", "Spin–orbit coupling is added to the collinear state by second variation. In r²SCAN the spin moments within atomic spheres are V −0.59, Ni1 0.61, Ni2 0.78, Ni3 0.64, Rh 0.39 μB. The magnetic atoms are taken to be those of V, Ni1, Ni2, Ni3 and Rh.", "The easiest direction comes out as c. Spins along a cost 0.0051 meV per magnetic atom more, and along b, the hardest, 0.0211. The barrier between the first two is K = 0.069 MJ/m³, to within about 0.063 from the k-points and how they are summed. K is too near its error, so which direction is easier isn't settled.", "In meV per magnetic atom, the energy along a less that along c is made of −0.0040 from spin–orbit coupling in second variation with smearing, +0.0085 from removing the smearing and +0.0006 from the dipolar fields between the atoms (without a sample's shape). Half the change in each element's spin–orbit energy is V −0.0009, Ni +0.0148, Rh −0.0199. That splits what two elements cause together equally between them, and would add up to the first part if second order were exact. The shares leave out what removing the smearing adds, so they are at best a rough guide to which element causes the anisotropy.", "Orbital moments are means over a site's atoms, projected on orthogonalised (Löwdin) atomic orbitals, in second variation, and positive where parallel to the atom's spin.", "The anisotropy field 2|K|/M would be 0.43 T and the hardness 0.74, but no field, magnetic hardness or energy product is given as a value, since K's sign isn't settled.", "The elements' parts nearly cancel, so second variation may be far off a self-consistent result.", "The dipolar part is summed over the spin density of the run without spin–orbit coupling. It leaves out each atom's field on itself, taking an atom to be all the points that lie nearest to it.", "In its projected form, r²SCAN sees the spin density only along the direction that is being tested, so a tilt of the spins away from that direction has no exchange field. Symmetry lets the spins cant when they lie along some of these directions. The projected form leaves out the energy of that canting, which can exceed the whole anisotropy, and reverse its sign.", "The finest k-mesh has 1,728 points. The directions' energies are summed on it by tetrahedra, which have no smearing but converge more slowly with the k-mesh. The density, the spin and orbital moments and the elements' shares have a Gaussian smearing of 0.1 eV. The PAW data and the cutoff, of 528 eV, are the defaults of the DFT code."]}, "run_times": {"this_property": ["r²SCAN single point (16 atoms, 216 k-points, spin-polarised): 78 s on 8 vCPUs (Intel Xeon).", "NumPy and SciPy, dipolar sum over the spin density: 11 s on 8 vCPUs (Intel Xeon).", "r²SCAN single point with force-theorem magnetic anisotropy, continued from the converged state (16 atoms, 216 k-points, 1,728-point k-mesh for the non-self-consistent bands, spin-polarised): 11 min on 8 vCPUs (Intel Xeon).", "Together these used 1.7 vCPU-hours."]}}